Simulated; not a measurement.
{"formula": "YGa2", "space_group": "Imma", "property": "orbital make-up of the electronic states", "method": {"name": "r²SCAN, with Löwdin's projections of the states", "program": "our DFT code", "known_error": "In our tests on 61 crystals, our DFT code and VASP agreed within 0.05 eV on a centre and 1 point on a share nine times in ten, but another choice of orbitals often changes a share by 10 to 60% of itself, and typically moves a centre by 0.1 eV, or by 0.3 for an early metal's d and 0.7 for a metal's p."}, "notes": ["Our DFT code projects the states on free atoms' orbitals, made orthogonal by Löwdin's method, and our own script averages over energy, so counts and shares are approximate.", "A shell's centre is the mean energy of the middle 80% of its filled states, over all its element's atoms, and its marks are the means around their 10% and 90% points. Its count includes its share of the bonds, so a formally empty shell has one too.", "Energies are from the Fermi level, and states are counted down to −17 eV. A shell may have gaps between its marks, so its centre is a mean and needn't be a level. Weight in a distant band can pull a mark far out, and the centre too.", "Densities of states are of both spins, and are converged to about 5%, except beside narrow peaks and in dips. Those at the Fermi level are averaged over about 0.1 eV, so beside a steep edge they take in its tail.", "The rest of the states lies in shells that aren't named, such as most elements' outer s, or in no orbital, as between the atoms. Most metals' empty p shells aren't projected on, so their neighbours' counts and shares take in part of that weight.", "The d shell of Y is wide enough to take in part of the neighbours' states, so its weight in the filled states and at the Fermi level can be too high."], "caution": "The crystal's structure or ground state is in some doubt; see the notes after the results.", "structure": {"cell": {"a": 4.211, "b": 6.999, "c": 8.185}, "sites": [["Y", "4e", 0, 0.25, 0.0606], ["Ga", "8h", 0, 0.0536, 0.6619]], "relaxed_in": "r²SCAN", "starting_structure": "a calculated one from the Alexandria database"}, "values": {"filled_shells": {"Y 4d": {"electrons_per_atom": 2.1, "centre_eV": -2.11, "lower_mark_eV": -6.8, "upper_mark_eV": -0.2}, "Ga 4s": {"electrons_per_atom": 1.0, "centre_eV": -6.79, "lower_mark_eV": -9.5, "upper_mark_eV": -2.7}, "Ga 4p": {"electrons_per_atom": 2.2, "centre_eV": -3.08, "lower_mark_eV": -7.6, "upper_mark_eV": -0.8}}, "states_at_the_fermi_level_per_eV_per_atom": 0.48, "mean_states_per_eV_per_atom_in_ranges_from_the_fermi_level": {"−1.5 to 0 eV": 0.48, "−0.3 to 0 eV": 0.54, "0 to 0.3 eV": 0.45, "0 to 1.5 eV": 0.36}, "shares_at_the_fermi_level_percent": {"Y 4d": 62, "Ga 4p": 31, "Ga 4s": 3, "the rest": 4}, "states_at_the_fermi_level_per_eV_per_atom_of_its_element": {"Y 4d": 0.9, "Ga 4s": 0.024, "Ga 4p": 0.22}}, "ground_state": {"method": "r²SCAN", "program": "our DFT code", "energy_above_hull_meV_per_atom": 62, "magnetic_order": "none"}, "notes_on_the_results": {"notes": ["Within 1.5 eV of the Fermi level the density of states, per eV and atom and averaged over about 0.1 eV, is highest (0.57) at the upper end of that range. Within 1.5 eV of the Fermi level it is lowest (0.20) at +0.90 eV.", "The remaining notes are on the crystal's structure and ground state.", "The crystal lies 62 meV per atom above another structure of this formula, a measured one (COD 1523117) in space group P6/mmm."]}, "run_times": {"this_property": ["Our DFT code, r²SCAN single point with density of states (6 atoms, 10×10×10 k-mesh, 18×18×18 k-mesh for the density of states): 48 s on 16 vCPUs (Intel Xeon)."]}}